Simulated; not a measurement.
{"material": "amorphous Ti₄₀Ta₃₅Y₂₅ oxide", "family": "amorphous high-κ oxides", "design": {"base": "Ta", "second": "Ti", "second_percent": 40, "third": "Y", "third_percent": 25, "fourth": null, "fourth_percent": 0, "nitrogen": 0}, "nominal_atomic_percent": {"O": 67.21, "Ta": 11.48, "Ti": 13.11, "Y": 8.2}, "method": "One cell of this glass, which learned potentials quenched from the melt and DFT then relaxed. One cell's values scatter about the glass's. Springs kept the hot anions from pairing. So fast a quench leaves more disorder than a real glass has, and the composition may really crystallise or unmix. VASP then calculated the cells in r²SCAN+rVV10 at one k-point, without spin. A cell counts as relaxed if no force is over 0.15 eV/Å. A learned potential proposes how the ions follow a strain or a field, and directions in which it slides are pinned. That can leave one cell's modulus a fifth too high. The moduli are Voigt's averages, an upper bound. Neighbours are counted within 1.32 times the cation's usual distance to its three nearest anions, and their means are over the cations. The mean bond length averages each kind of bond's median. The formation energy is from the elements' crystals and molecules, whose runs had their own cutoff and k-meshes, with no correction. The electrons' responses are plain r²SCAN's. The spectrum is of independent electrons on a finer mesh, with the empty bands raised by HSE06's shift. Tauc's line is fitted where α is 30,000 to 200,000 per cm, and no gap is given where it ends well below the cells' lowest transitions. The index is at 633 nm, from ε∞ in a finite field, with that spectrum's dispersion.", "check_against_measurements": {"summary": "Against measurements on dense films and bulk glasses of oxides and oxynitrides, this method's mean error, and its root-mean-square error in a change, were: density 1% low and 5% (45 cases); Young's modulus 18% low and 21% (29 cases); index 1% high and 3% (34 cases); dielectric constant κ 3% low and 37% (76 cases); Tauc gap 13% low and 23% (31 cases, and 1 with no value). Over amorphous materials of all sorts, they were 1% high and 2% for 50 bond lengths, and 1% high and 13% for 53 coordination numbers. No formation energy or thermal conductivity was compared.", "properties": {"density": {"bar": "met", "least_change_taken_as_resolved": "12%"}, "Young's modulus": {"bar": "missed, with an error in a change of 21% (23% among films), against a bar of 11% and 64% for predicting no change", "least_change_taken_as_resolved": "26%"}, "refractive index": {"bar": "missed, with an error in a change of 4.1% among films, against a bar of 3.5% and 19% for predicting no change", "least_change_taken_as_resolved": "7%"}, "dielectric constant κ": {"bar": "missed, with an error in a change of 37% (45% among films), against a bar of 15% and 90% for predicting no change", "least_change_taken_as_resolved": "57%"}, "Tauc gap": {"bar": "missed, with an error in a change of 23%, against a bar of 9% and 39% for predicting no change", "least_change_taken_as_resolved": "26%"}, "mean bond length": {"bar": "missed, with an error in a change of 2.7% among films, against a bar of 2% and 22% for predicting no change", "least_change_taken_as_resolved": "4%"}, "mean coordination number": {"bar": "missed, with an error in a change of 13% (15% among films), against a bar of 10% and 69% for predicting no change", "least_change_taken_as_resolved": "17%"}}}, "atoms_in_the_cell": {"O": 67, "Ta": 11, "Ti": 13, "Y": 9}, "density_g_per_cm3": 5.931, "youngs_modulus_gpa": 107.286, "mean_coordination": 6.061, "mean_bond_length_angstrom": 2.078, "formation_energy_ev_per_atom": -3.363, "static_dielectric_constant": 22.234, "refractive_index": 2.164, "tauc_gap_ev": 4.494, "bulk_modulus_gpa": 93.628, "shear_modulus_gpa": 40.979, "electronic_dielectric_constant": 4.482, "hse06_gap_between_levels_at_gamma_ev": 4.356, "failures": [], "structure_from_the_learned_potential": {"cubic_cell_side_angstrom": 10.814, "positions_angstrom": {"O": [[0.87, 4.125, 5.361], [4.372, 8.584, 0.817], [7.568, 4.863, 4.597], [3.579, 6.101, 9.19], [1.898, 8.875, 1.515], [7.033, 8.089, 0.043], [9.087, 0.67, 8.647], [4.796, 5.551, 5.492], [7.625, 2.448, 7.54], [0.444, 5.486, 2.797], [2.589, 1.043, 0.663], [7.063, 2.119, 10.172], [0.591, 10.413, 7.462], [8.181, 4.426, 1.655], [9.471, 2.273, 0.111], [3.022, 4.103, 3.497], [9.815, 4.309, 6.865], [0.545, 10.292, 3.426], [1.185, 3.239, 1.066], [7.048, 1.703, 2.561], [4.991, 10.758, 10.403], [2.915, 3.955, 6.571], [3.223, 6.337, 2.325], [8.611, 9.702, 6.873], [9.778, 6.683, 6.298], [3.256, 10.003, 8.093], [1.795, 6.047, 7.303], [9.536, 8.807, 1.697], [6.106, 5.446, 10.602], [1.285, 1.74, 3.945], [4.906, 7.482, 3.712], [7.156, 7.754, 5.678], [4.004, 7.542, 6.824], [2.049, 3.893, 9.071], [1.573, 8.057, 9.212], [5.065, 4.494, 8.062], [8.558, 9.756, 4.204], [5.761, 3.066, 4.301], [9.794, 0.95, 5.503], [0.052, 5.372, 8.898], [7.14, 0.954, 5.302], [2.16, 1.32, 9.007], [9.028, 7.609, 8.586], [5.691, 4.919, 2.455], [2.444, 10.408, 5.734], [8.593, 4.423, 9.423], [0.119, 8.994, 5.49], [9.365, 0.774, 2.245], [7.342, 5.587, 7.309], [4.512, 2.701, 10.039], [5.196, 9.773, 5.387], [7.744, 10.569, 0.209], [1.259, 5.926, 0.375], [6.551, 9.652, 2.402], [4.669, 1.635, 7.729], [3.845, 10.366, 2.951], [9.089, 6.506, 0.314], [6.534, 10.795, 8.18], [1.395, 1.948, 6.601], [10.631, 2.681, 8.617], [3.657, 1.734, 5.367], [0.308, 10.582, 10.411], [7.244, 7.01, 2.471], [3.408, 4.35, 0.552], [9.315, 7.362, 3.917], [8.948, 2.936, 3.919], [2.331, 8.115, 4.104]], "Ta": [[9.061, 8.359, 5.658], [3.728, 5.551, 7.186], [3.062, 0.867, 7.2], [0.72, 0.173, 5.149], [0.175, 0.749, 8.82], [3.438, 8.614, 2.639], [8.588, 1.097, 3.997], [8.992, 5.862, 7.996], [5.341, 7.996, 5.479], [0.831, 3.973, 7.367], [2.63, 2.723, 10.529]], "Ti": [[4.436, 5.475, 3.51], [8.59, 2.657, 9.112], [1.99, 5.025, 1.911], [5.643, 1.194, 9.305], [7.814, 0.497, 7.117], [7.454, 6.072, 0.974], [2.339, 2.992, 4.868], [7.087, 3.788, 3.242], [1.655, 6.275, 9.431], [8.056, 1.348, 0.93], [4.705, 4.712, 9.961], [6.048, 9.425, 0.663], [8.123, 8.571, 2.772]], "Y": [[5.231, 0.82, 4.067], [6.416, 3.891, 6.294], [0.419, 8.048, 3.015], [10.1, 4.557, 0.363], [0.731, 0.974, 1.816], [2.829, 9.776, 10.375], [9.091, 8.777, 10.361], [1.911, 8.515, 6.952], [9.787, 5.049, 4.607]]}}, "structure_relaxed_by_dft": {"cubic_cell_side_angstrom": 10.788, "positions_angstrom": {"O": [[0.878, 4.126, 5.332], [4.363, 8.56, 0.835], [7.533, 4.857, 4.579], [3.564, 6.085, 9.177], [1.881, 8.885, 1.51], [7.016, 8.074, 0.058], [9.061, 0.673, 8.619], [4.783, 5.565, 5.462], [7.593, 2.442, 7.525], [0.423, 5.464, 2.769], [2.599, 1.025, 0.658], [7.046, 2.129, 10.156], [0.6, 10.402, 7.43], [8.161, 4.413, 1.651], [9.447, 2.269, 0.089], [3.014, 4.093, 3.469], [9.788, 4.284, 6.836], [0.507, 10.231, 3.441], [1.177, 3.213, 1.064], [7.038, 1.698, 2.561], [4.98, 10.738, 10.4], [2.924, 3.944, 6.541], [3.185, 6.335, 2.323], [8.583, 9.677, 6.865], [9.774, 6.658, 6.288], [3.263, 9.985, 8.073], [1.796, 6.027, 7.288], [9.521, 8.802, 1.689], [6.104, 5.438, 10.555], [1.288, 1.712, 3.949], [4.903, 7.477, 3.668], [7.15, 7.725, 5.644], [4.01, 7.523, 6.832], [2.059, 3.887, 9.04], [1.564, 8.05, 9.187], [5.062, 4.477, 8.048], [8.547, 9.744, 4.201], [5.726, 3.062, 4.277], [9.769, 0.962, 5.516], [0.054, 5.356, 8.867], [7.115, 0.955, 5.297], [2.158, 1.314, 8.998], [8.992, 7.585, 8.558], [5.673, 4.914, 2.433], [2.451, 10.392, 5.714], [8.571, 4.421, 9.4], [0.125, 8.968, 5.504], [9.351, 0.8, 2.237], [7.311, 5.567, 7.27], [4.503, 2.692, 10.037], [5.178, 9.734, 5.366], [7.735, 10.546, 0.204], [1.25, 5.908, 0.37], [6.523, 9.648, 2.408], [4.668, 1.658, 7.719], [3.791, 10.371, 2.949], [9.078, 6.498, 0.322], [6.504, 10.756, 8.176], [1.401, 1.959, 6.603], [10.611, 2.682, 8.606], [3.654, 1.735, 5.357], [0.304, 10.554, 10.395], [7.252, 6.993, 2.474], [3.398, 4.336, 0.566], [9.3, 7.352, 3.909], [8.924, 2.937, 3.937], [2.328, 8.086, 4.114]], "Ta": [[9.051, 8.33, 5.657], [3.728, 5.541, 7.176], [3.066, 0.877, 7.179], [0.713, 0.159, 5.157], [0.175, 0.753, 8.802], [3.427, 8.605, 2.641], [8.58, 1.093, 4.0], [8.96, 5.831, 7.969], [5.332, 7.951, 5.459], [0.842, 3.974, 7.346], [2.613, 2.711, 10.512]], "Ti": [[4.419, 5.476, 3.491], [8.577, 2.651, 9.086], [1.983, 4.997, 1.902], [5.639, 1.202, 9.294], [7.779, 0.489, 7.099], [7.443, 6.061, 0.97], [2.33, 2.991, 4.846], [7.06, 3.778, 3.223], [1.641, 6.269, 9.405], [8.043, 1.352, 0.929], [4.693, 4.696, 9.939], [6.027, 9.413, 0.664], [8.103, 8.574, 2.761]], "Y": [[5.222, 0.808, 4.042], [6.389, 3.852, 6.269], [0.422, 7.983, 2.986], [10.085, 4.546, 0.373], [0.758, 0.882, 1.823], [2.821, 9.763, 10.34], [9.069, 8.768, 10.328], [1.919, 8.494, 6.928], [9.757, 5.037, 4.582]]}}, "run_times": ["melt and quench on the learned potential PET-MAD-S 1.6 (with VASP's single points, to correct its pressure), 6 runs (100 to 104 atoms): 6,214 to 6,959 s each on 4 vCPUs (AMD EPYC).", "r²SCAN+rVV10 relaxation in VASP, 6 runs (100 to 104 atoms): 341 to 679 s each on 16 vCPUs (AMD EPYC, Intel Xeon).", "r²SCAN response to a field in VASP, 4 runs (100 to 104 atoms): 1,177 to 3,114 s each on 16 vCPUs (AMD EPYC, Intel Xeon).", "r²SCAN+rVV10 force constants in VASP, 4 runs (100 to 104 atoms): 576 to 1,281 s each on 16 vCPUs (AMD EPYC, Intel Xeon).", "r²SCAN+rVV10 elastic constants in VASP, 6 runs (100 to 104 atoms): 1,162 to 1,955 s each on 16 vCPUs (AMD EPYC, Intel Xeon).", "HSE06 levels in VASP, 4 runs (100 to 104 atoms): 200 to 442 s each on 16 vCPUs (AMD EPYC, Intel Xeon).", "r²SCAN optical spectrum in VASP, 4 runs (100 to 104 atoms): 668 to 1,300 s each on 16 vCPUs (AMD EPYC, Intel Xeon).", "r²SCAN response to a field in VASP (again, by damped steps, as the Born charges had missed their sum rule) (101 atoms): 3,032 s on 16 vCPUs (AMD EPYC)."]}